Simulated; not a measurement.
{"formula": "Zr3RhIrIn3", "space_group": "P-6", "property": "phonon-limited electrical resistivity", "method": {"name": "Harmonic phonons and their coupling to the electrons by linear response in r²SCAN, without spin–orbit coupling, and then the Boltzmann equation, whose result our own script scales to the converged plasma energy", "program": "dft", "known_error": "In our tests it gave 0.35 to 1.6 times the measured resistivities of 37 compounds, and typically 0.85 times."}, "notes": ["Rh and Ir are ordered here on sites with like surroundings, over which a real sample may mix them at random. The resistivity is the ordered model's. Scattering by disorder is left out, and can far outweigh the phonons', so the disordered alloy's may be many times higher.", "The mesh of phonons stands for a supercell 13 Å wide. The electrons' smearing of 0.4 eV, with which the phonons were calculated, can hide a weak charge-density wave. For the sums over the Fermi surface, the phonons and their coupling were interpolated onto a much denser mesh.", "The resistivity that is given without an axis is the inverse of the conductivity's mean over directions, the mean free path is a mean too, and the plasma energy a root mean square.", "Spin–orbit coupling is left out, which may matter with Ir.", "In our tests on 20 superconductors, λ in r²SCAN was typically 1.5 times the value inferred from experiment."], "values": {"resistivity_300K_microohm_cm": 29, "resistivity_by_axis_300K_microohm_cm": {"a": 56, "c": 15}, "resistivity_rise_300K_percent_per_K": 0.35, "resistivity_77K_microohm_cm": 5.1, "resistivity_of_8nm_wire_along_best_of_three_axes_300K_microohm_cm": 21, "current_weighted_mean_free_path_300K_nm": 8.2, "drude_lifetime_300K_fs": 14, "electronic_thermal_conductivity_by_wiedemann_franz_300K_W_per_m_K": 25, "plasma_energy_eV": 3.4, "plasma_energy_by_axis_eV": {"a": 2.4, "c": 4.9}, "root_mean_square_fermi_speed_1e6_m_per_s": 0.52, "states_of_both_spins_at_fermi_level_per_eV_per_atom": 0.34, "electron_phonon_coupling_lambda": 0.27, "transport_electron_phonon_coupling": 0.3, "phonon_energy_below_which_half_of_the_transport_coupling_lies_meV": 14, "phonon_energy_below_which_half_of_the_resistivity_at_77K_lies_meV": 12}, "structure": {"cell": {"a": 7.469, "c": 3.33}, "sites": [["Zr", "3j", 0.0911, 0.3353, 0], ["Rh", "1b", 0, 0, 0.5], ["Ir", "1d", "1/3", "2/3", 0.5], ["In", "3k", 0.4332, 0.3304, 0.5]], "relaxed_in": "r²SCAN", "starting_structure": "a calculated one from the Open Quantum Materials Database"}, "ground_state": {"method": "r²SCAN", "program": "dft", "energy_above_hull_meV_per_atom": 0, "magnetic_order": "none"}, "notes_on_the_results": {"notes": ["In μΩ cm, the resistivity is 1207 times the transport coupling, λ_tr, over the square of the plasma energy in eV, times 0.97 for how fully 300 K excites the phonons, and times 0.96 for the rest: the current favours the states that scatter least, and the bands change within kT of the Fermi level. The rise with temperature and the value at 77 K are by Ziman's formula, which at 77 K lay 10 to 80% above the full Boltzmann equation in our tests.", "The wire is a square one along c, the best of three directions at right angles, whose walls scatter every electron diffusely. Wires in other directions may differ: in our two tests on cubic metals, they gave up to 7% more in NiAl, and about twice as much in ReO₃.", "The mean free path isn't scaled to the converged plasma energy, and its convergence with the mesh for the Fermi surface wasn't checked. With an eighth of the points on the mesh for the Fermi surface, the resistivity comes out 5% higher, and changes by up to 7% along single directions, and the wire's differs by 5%. That is usually mostly the coarser mesh's own error, and no error bar. The full mesh's density of states is within 3% of the converged one. The phonons' own mesh wasn't refined."]}, "run_times": {"this_property": ["r²SCAN single point, 2 runs (8 atoms): 13 s (63 k-points) and 42 s (735 k-points) on 4 vCPUs (Intel Xeon).", "r²SCAN relaxation (8 atoms, 275 k-points, 5 steps): 9 s on 16 vCPUs (AMD EPYC).", "r²SCAN DFPT electron–phonon coupling with its ground state, Boltzmann resistivity and Eliashberg equations (8 atoms, 432 k-points, 16-point q-mesh, 3,456-point fine k- and q-mesh): 13 min on 60 vCPUs (Intel Xeon).", "Together these used 13 vCPU-hours."]}}